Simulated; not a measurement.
{"formula": "Hf2ZrNiRh2Al3", "space_group": "Amm2", "property": "relaxed structure and formation energy", "method": {"name": "r²SCAN", "program": "dft", "known_error": "On alloys and other crystals with few anions or none in our tests, it missed measured formation enthalpies by 0.05 eV per atom and volumes by 1.5% on average."}, "notes": ["A learned potential took the relaxation's first steps, and DFT finished it. No distortion of lower symmetry was looked for, except any that an order of spins or orbitals brings, so the crystal may be unstable against one.", "The values with spin–orbit coupling rest on a further run, with no atom moved. All the others leave it out.", "The hull is built from a list of measured and predicted phases of these elements, in the same method. Most of those were relaxed by a learned potential and then loosely by DFT, which in a few left the potential's cell as it was.", "In our tests the cohesive energies of 22 transition metals missed by 0.4 eV per atom on average, and a compound carries its elements' errors in proportion.", "The states at the Fermi level are averaged over about 0.1 eV.", "A label such as Al1 counts that element's sites, in the structure's order.", "The formation energy is relative to hcp Hf, ω-Zr (lower in r²SCAN than its usual form), ferromagnetic fcc Ni, fcc Rh and fcc Al.", "Our list of phases has no other structure of this formula, so none was compared."], "values": {"formation_energy_eV_per_atom": -0.839, "energy_above_hull_meV_per_atom": 1, "cohesive_energy_eV_per_atom": 5.81, "band_gap_eV": 0.0, "states_at_fermi_level_per_eV_per_atom": 0.49, "unenhanced_sommerfeld_coefficient_mJ_per_K2_per_mol_of_atoms": 1.17, "density_g_per_cm3": 8.89, "volume_Å3_per_atom": 16.47, "magnetic_order": "none", "formation_energy_with_spin_orbit_eV_per_atom": -0.84, "band_gap_with_spin_orbit_eV": 0.0, "states_at_fermi_level_with_spin_orbit_per_eV_per_atom": 0.49, "dimensions_of_bonding": 3, "is_polar": true, "nearest_neighbours_Å": {"Ni–Al": 2.43, "Rh–Al": 2.7, "Hf–Rh": 2.74, "Zr–Rh": 2.76}, "neighbours": {"Hf": "4 Rh at 2.74 Å, 1 Ni at 2.86 Å, 6 Al (2 at 3.01, 2 at 3.02 and 2 at 3.03 Å) and 2 Hf at 3.43 Å", "Zr": "4 Rh at 2.76 Å, 1 Ni at 2.87 Å, 6 Al (2 at 3.00 and 4 at 3.04 Å) and 2 Zr at 3.43 Å", "Ni": "6 Al (2 at 2.43 and 4 at 2.45 Å), 2 Hf at 2.86 Å and 1 Zr at 2.87 Å", "Rh": "3 Al (1 at 2.70, 1 at 2.72 and 1 at 2.73 Å), 4 Hf at 2.74 Å and 2 Zr at 2.76 Å", "Al1": "2 Ni at 2.43 Å (90° apart), 2 Rh at 2.73 Å, 2 Zr at 3.00 Å, 2 Al at 3.01 Å and 4 Hf at 3.03 Å", "Al2": "2 Ni at 2.45 Å (89° apart), 2 Rh at 2.70 and 2.72 Å, 2 Al at 3.01 and 3.03 Å, 4 Hf (2 at 3.01 and 2 at 3.02 Å) and 2 Zr at 3.04 Å"}, "shortest_distances_of_other_pairs_Å": {"Ni–Ni": 3.43, "Rh–Rh": 3.43, "Hf–Zr": 3.72}, "lowest_mixture_of_other_formulas": [{"formula": "Hf3NiRh2Al3", "space_group": "P-62m", "share_of_atoms": 0.667, "formation_energy_eV_per_atom": -0.837, "structure_is_from": "OQMD"}, {"formula": "Zr3NiRh2Al3", "space_group": "P-62m", "share_of_atoms": 0.333, "formation_energy_eV_per_atom": -0.845, "structure_is_from": "OQMD"}], "energy_above_that_mixture_meV_per_atom": 1}, "structure": {"cell": {"a": 3.425, "b": 12.27, "c": 7.055}, "sites": [["Hf", "4d", 0, 0.2022, 0], ["Zr", "2a", 0, 0, 0.3927], ["Ni", "2a", 0, 0, 0.7995], ["Rh", "4e", 0.5, 0.1679, 0.2975], ["Al", "2b", 0.5, 0, 0.0438], ["Al", "4e", 0.5, 0.1234, 0.6757]], "relaxed_in": "r²SCAN", "before_relaxation": {"source": "a calculated one from the Open Quantum Materials Database", "space_group": "Amm2", "cell": {"a": 3.413, "b": 12.411, "c": 7.125}, "sites": [["Hf", "4d", 0, 0.2008, 0], ["Zr", "2a", 0, 0, 0.3973], ["Ni", "2a", 0, 0, 0.8001], ["Rh", "4e", 0.5, 0.1682, 0.2984], ["Al", "2b", 0.5, 0, 0.0491], ["Al", "4e", 0.5, 0.1254, 0.6746]]}}, "notes_on_the_results": {"notes": ["No lower state came from starting with parallel spins."]}, "run_times": {"relaxation_and_ground_state": ["The learned potential PET-OMat, first guess at the structure, which DFT may not use (9 atoms): 12 s on 4 vCPUs (AMD EPYC).", "r²SCAN single point, 5 runs (9 atoms): from 24 s (210 k-points, light settings) to 2.4 min (210 k-points, spin-polarised, light settings) on 4 vCPUs, summing to 5.3 min.", "r²SCAN relaxation (9 atoms, 256 k-points, 7 steps): 41 s on 16 vCPUs (AMD EPYC).", "r²SCAN single point with band energies (9 atoms, 288 k-points, bands at 256 k-points): 27 s on 16 vCPUs (Intel Xeon).", "r²SCAN single point with density of states (9 atoms, 144 k-points, 1,152-point k-mesh for the density of states): 19 s on 16 vCPUs (Intel Xeon).", "r²SCAN+SOC single point with density of states (9 atoms, 144 k-points, 1,152-point k-mesh for the density of states): 2.0 min on 16 vCPUs (Intel Xeon).", "Together these used 77 vCPU-minutes."]}}